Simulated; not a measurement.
{"formula": "Rb2RaCd2O4", "space_group": "C2/m", "property": "spin–orbit splittings at the band edges", "method": {"name": "r²SCAN with spin–orbit coupling", "program": "dft", "known_error": "In our tests on 11 semiconductors with no atom heavier than tellurium, r²SCAN's split-off energies were typically 5% under the measured ones (in Carrier and Wei, arXiv:cond-mat/0403409), while its gaps are usually too narrow, and its spin splittings have had only one test against measurement (Sakano et al., arXiv:1205.3005)."}, "notes": ["The bands, and so the gap, were made self-consistent with spin–orbit coupling, with no atom moved.", "The crystal has an inversion, which with time reversal keeps every level twofold, so no band's spins are split.", "Coordinates of k are in the reciprocal axes of the conventional cell.", "The remaining notes are on the crystal's structure and ground state.", "Nearly all the compounds of Ra from which the hull is built are copies of like elements' compounds, so a missing competing phase is likelier than usual.", "The gap of an oxide of Zn, Cd, In or tetravalent Sn in r²SCAN is often half the real one."], "structure": {"cell": {"a": 13.142, "b": 3.951, "c": 9.651, "beta": 128.43}, "sites": [["Rb", "4i", 0.1752, 0, 0.7786], ["Ra", "2a", 0, 0, 0], ["Cd", "4i", 0.3686, 0, 0.623], ["O", "4i", 0.2214, 0, 0.3445], ["O", "4i", 0.4398, 0, 0.1409]], "relaxed_in": "r²SCAN", "starting_structure": "a guess, made by putting other elements into another crystal's structure, with its cell estimated from like compounds, by learned potentials and a fit to DFT's volumes"}, "values": {"r²SCAN_gap_without_the_coupling_eV": 1.59, "r²SCAN_gap_with_the_coupling_eV": 1.51, "valence_top_at": "zone-boundary point k = (0.5, 0.5, 0)", "conduction_bottom_at": "Γ", "valence_spin_splitting_meV": 0, "valence_spin_splitting_coefficient_α_eV_Å": 0, "conduction_spin_splitting_meV": 0, "conduction_spin_splitting_coefficient_α_eV_Å": 0}, "ground_state": {"method": "r²SCAN", "program": "dft", "energy_above_hull_meV_per_atom": 12, "magnetic_order": "none"}, "notes_on_the_results": {"notes": ["Without the coupling, neither edge is a threefold level that lies clear of the other bands, so no split-off energy is given."]}, "run_times": {"this_property": ["r²SCAN+SOC single point with band energies (9 atoms, 48 k-points, with a search for the band edges over many further k-points): 4.3 min on 16 vCPUs (Intel Xeon)."]}}